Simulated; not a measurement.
{"subject": "Diffusion of one Al adatom on Mo(110) under 1.5% of biaxial compression", "series": ["Adatoms on Mo(110) under 1.5% of biaxial compression, in which the adatom changes", "Al adatoms on Mo(110), under strain, in which the biaxial strain changes"], "substrate": "The cell has Mo₆₄ and one adatom, in 10.73 × 10.73 Å at 109°, and is 22.2 Å high. It was cut from the bcc crystal (a = 3.143 Å in r²SCAN+rVV10), with close-packed rows along x, and its lowest 32 atoms are held. The clean slab was relaxed in each semilocal method, also from one random shake, which found nothing lower by over 0.02 eV. No other reconstruction was tried, whatever the real face does.", "method": {"r²SCAN+rVV10": "Plane-wave PAW in the DFT code, with a cutoff of 450 eV (the middle of a smooth one), 3 × 3 k-points centred on Γ, Gaussian smearing of 0.15 eV extrapolated to zero, and a dipole correction. Sites and saddles were run without spin, unless a test of each found a lower magnetic state. Each site and saddle is converged to 0.03 eV/Å on DFT's own forces, and each saddle's DFT curvature along its path is negative or nearly zero, unless a doubt says otherwise. Forces had an SCF tolerance of 1e-6 eV an atom, which is looser than the default. Each energy had the default, and the program's search for lower electronic states.", "PBEsol": "Converged in the same way at its own lattice constant (-0.4%), with a cutoff of 420 eV. Its points began at r²SCAN+rVV10's, and it had no search of its own for other sites or paths.", "RPBE": "Converged in the same way at its own lattice constant (+1.0%), with a cutoff of 420 eV. Its points began at r²SCAN+rVV10's, and it had no search of its own for other sites or paths.", "search": "The learned potential PET-MAD-S v1.6.0 and then PET-OMat-S v1.0.0, corrected to this case's 10 r²SCAN+rVV10 points, proposed the structures. From 6 unlike places it found 1 site and traced 2 paths between sites, and 2 exchanges with one surface atom, of which DFT followed the lowest if it came within about 0.6 eV of the hops. Every energy here is DFT's, but which sites a saddle joins, and the stability of each point in other directions, rest on that corrected potential. An exchange that DFT didn't follow can still end far below the adatom's lowest site.", "left_out": "The energies have no zero-point or thermal part, and no spin–orbit coupling. The cell is neutral, and the surface has no defects but those named."}, "known_errors": ["No measurement on a strained, capped, alloyed or partly covered metal was compared. Against 87 measured barriers on flat faces, mostly of metals, r²SCAN+rVV10's median error is 26% (0.08 eV), more often too high than too low, which misses our mark of 20%. Between cases that share an adatom or a substrate and differ by over 0.1 eV, it has the right order in 169 of 186 pairs, with a mean error of 47% of the mean difference. The measurements have errors too, and those of different laboratories sometimes differ severalfold. On the 67 that all three have, the median errors are 25% in r²SCAN+rVV10, 26% in PBEsol and 19% in RPBE.", "Against 26 measured adsorption energies of metal atoms, nearly all on metals, r²SCAN+rVV10's median error is 26% (0.53 eV; always guessing the measured median gives 15%), and it binds too strongly in 21. That misses our mark of 10%.", "A harder search from other starts, begun on another potential, was made for 24 random cases of this sort. It changed none of 31 barriers by over 0.03 eV, and 2 more had a value in only one of the searches. Rearranged structures are only met by chance, and it met one over 0.1 eV below the usual search's lowest in 1 of those cases. In one its lowest site was 1.6 eV (20%) higher.", "In 15 random cases on flat metals, two more layers with a finer k-mesh and more vacuum changed barriers by a mean of 0.01 eV (2% of their mean size) and at most 0.03 eV, and adsorption energies by a mean of 0.04 eV (1% or less of their mean size) and at most 0.14 eV. In 1 case the larger cell gave no barrier. In one more the two cells' lowest sites were unlike structures, 2.8 eV apart.", "In 11 random cases on flat metals, a wider cell changed barriers by a mean of 0.01 eV (3% of their mean size) and at most 0.07 eV, and adsorption energies by a mean of 0.04 eV (1% of their mean size) and at most 0.11 eV. In one more the two cells' lowest sites were unlike structures, 1.1 eV apart."], "meanings": "An adsorption energy is from the clean slab and the free atom, and is negative where the atom binds. A barrier for hopping is the highest saddle on the lowest route that was found from the adatom's lowest site to a copy of it, less that site's energy. A structure counts as rearranged, and not as a site, if an atom of the slab has left its place, or if the adatom lies over 2 Å below where it would touch the slab from above (by covalent radii).", "energies_eV": {"barrier for hopping, in the easiest direction": {"r²SCAN+rVV10": 0.496, "PBEsol": 0.461, "RPBE": 0.44}, "adsorption energy": {"r²SCAN+rVV10": -4.175, "PBEsol": -4.179, "RPBE": -3.507}}, "agreement_between_methods": ["The barrier for hopping spans 0.056 eV among these 3 methods, or 12% of their mean size.", "The adsorption energy spans 0.672 eV among these 3 methods, or 17% of their mean size.", "They agree on the sign of each energy that more than one of them gives."], "rates_per_second": {"about": "At 25, 100, 250 and 400 °C, for crossing one copy of that saddle from the site that its barrier counts from, by transition-state theory with no tunnelling or recrossing. Every method takes r²SCAN+rVV10's prefactors, which treat the adatom alone, on a held slab, as a quantum harmonic oscillator. The prefactors haven't been checked against measurements, and an error of 0.1 eV in a barrier changes a rate 49-fold at 25 °C and 5.6-fold at 400 °C.", "hopping, in the easiest direction": {"prefactor": "4.6e12, 4.6e12, 4.5e12, 4.5e12 (from vibrations of 3.9, 6.2 and 9.1 THz at the site, and 5.6 and 8.7 THz across the saddle)", "r²SCAN+rVV10": "1.9e4, 9.2e5, 7.6e7, 8.7e8", "PBEsol": "7.5e4, 2.7e6, 1.6e8, 1.6e9", "RPBE": "1.7e5, 5.2e6, 2.6e8, 2.3e9", "fastest_over_slowest": "8.8, 5.7, 3.5, 2.6"}}, "routes_in_r²SCAN+rVV10": {"barrier for hopping, in the easiest direction": "Routes of this height span the whole plane. On the corrected potential one of them has 1 move, of 2.7 Å, and advances by (2.7, 0.0) Å."}, "sites_and_saddles_in_r²SCAN+rVV10": {"lowest site": {"place": "a long bridge (the lattice's own site)", "nearest_neighbours_A": "2 Mo at 2.55, 2 Mo at 2.87", "height_over_the_clean_slab's_outermost_atom_A": 1.96, "most_displaced_atom_of_the_slab": "Mo, by 0.09 Å", "adatom's_Bader_charge_e": 0.6, "adatom's_Hirshfeld_moment_muB": 0.0, "change_in_the_work_function_eV": -0.22, "atoms_around_the_adatom_A": "Al 0.00 0.00 0.00; Mo -0.93 -1.31 -1.98; Mo 0.93 1.31 -1.98; Mo -1.76 1.25 -1.88; Mo 1.76 -1.25 -1.88; Mo 0.00 0.00 -4.14"}, "saddle of the hop": {"energy_over_the_lowest_site_eV": 0.496, "place": "a short bridge", "nearest_neighbours_A": "2 Mo at 2.54", "height_over_the_clean_slab's_outermost_atom_A": 2.06, "most_displaced_atom_of_the_slab": "Mo, by 0.11 Å", "adatom's_Bader_charge_e": 0.6, "adatom's_Hirshfeld_moment_muB": 0.0, "change_in_the_work_function_eV": -0.25, "adatom's_rough_share_of_the_motion_along_the_path": 0.97, "atoms_around_the_adatom_A": "Al 0.00 0.00 0.00; Mo 0.45 -1.37 -2.09; Mo -0.45 1.37 -2.09; Mo -2.20 -1.23 -2.00; Mo 2.20 1.23 -2.00; Mo -3.12 1.27 -2.03; Mo 3.12 -1.27 -2.03"}}, "clean_surface": {"work_function_eV": {"r²SCAN+rVV10": 4.82, "PBEsol": 4.78, "RPBE": 4.5}, "top_layer's_d_band_centre_from_the_Fermi_level_eV": {"r²SCAN+rVV10": {"Mo": -0.24}}}, "free_atom": {"moment_muB": {"r²SCAN+rVV10": 1.0, "PBEsol": 1.0, "RPBE": 1.0}}, "run_times": ["r²SCAN+rVV10 relaxation of a bulk metal in the DFT code (1 atoms): 9 s on 8 vCPUs (AMD EPYC).", "r²SCAN+rVV10 relaxation of a clean slab (64 atoms): 350 s on 16 vCPUs (AMD EPYC).", "search for sites and paths on the learned potential PET-MAD-S v1.6.0 (65 atoms): 193 s on 8 vCPUs (AMD EPYC).", "r²SCAN+rVV10 single points that steer the search in the DFT code, 2 runs (65 atoms): 11 to 15 s each on one H100.", "search for sites and paths on the learned potential PET-OMat-S v1.0.0, corrected to the DFT points so far, 2 runs (65 atoms): 120 to 241 s each on 8 vCPUs (AMD EPYC).", "r²SCAN+rVV10 points that settle a minimum, and its search for lower states, in the DFT code (65 atoms): 35 s on one H100.", "r²SCAN+rVV10 points that settle a saddle, and its search for lower states, in the DFT code (65 atoms): 40 s on one H100.", "r²SCAN+rVV10 single point of a clean slab, with the search for lower states, in the DFT code (64 atoms): 348 s on 16 vCPUs (AMD EPYC).", "r²SCAN+rVV10 states of a free atom in the DFT code (1 atoms): 222 s on 8 vCPUs (AMD EPYC).", "r²SCAN+rVV10 single points for the adatom's vibrations in the DFT code, 2 runs (65 atoms): 19 to 20 s each on one H100.", "PBEsol relaxation of a bulk metal in the DFT code (1 atoms): 7 s on 8 vCPUs (AMD EPYC).", "PBEsol relaxation of a clean slab, 2 runs (64 atoms): 42 to 291 s each on 16 vCPUs (AMD EPYC, Intel Xeon).", "PBEsol single point of a clean slab, with the search for lower states, in the DFT code (64 atoms): 286 s on 16 vCPUs (AMD EPYC).", "PBEsol states of a free atom in the DFT code (1 atoms): 65 s on 8 vCPUs (AMD EPYC).", "PBEsol points that settle a minimum, and its search for lower states, in the DFT code (65 atoms): 30 s on one H100.", "PBEsol points that settle a saddle, and its search for lower states, in the DFT code (65 atoms): 30 s on one H100.", "RPBE relaxation of a bulk metal in the DFT code (1 atoms): 7 s on 8 vCPUs (AMD EPYC).", "RPBE relaxation of a clean slab, 2 runs (64 atoms): 47 to 300 s each on 16 vCPUs (AMD EPYC, Intel Xeon).", "RPBE single point of a clean slab, with the search for lower states, in the DFT code (64 atoms): 349 s on 16 vCPUs (AMD EPYC).", "RPBE states of a free atom in the DFT code (1 atoms): 41 s on 8 vCPUs (AMD EPYC).", "RPBE points that settle a minimum, and its search for lower states, in the DFT code (65 atoms): 25 s on one H100.", "RPBE points that settle a saddle, and its search for lower states, in the DFT code (65 atoms): 27 s on one H100."]}